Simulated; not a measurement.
{"formula": "Eu2Ir2O7", "space_group": "Fd-3m", "property": "optical response and colour of a metal", "method": {"name": "r²SCAN", "program": "dft", "known_error": "In our tests on 21 metals, its reflectance near 633 nm missed the measured one by 4 percentage points in the median, but by 19 to 28 in copper, TiN and AuAl₂, and in an earlier test by 38 in VN."}, "notes": ["The spectrum is that of independent particles, without local fields or spin–orbit coupling. The free electrons' damping isn't calculated, but taken as 0.1 eV. The transitions between bands are smeared by 0.1 eV, and their lifetimes, which would smooth peaks and dips, are left out.", "A reflectance is a flat surface's at normal incidence, and the colour is that of its mirror reflection in daylight. They and ε are means over polarisations. The film is free-standing and has that mean ε, and the sunlight is AM1.5G. The sphere is far smaller than the wavelength, and a value for a range is a mean over photon energy. The dip is the lowest clear local minimum from 390 to 750 nm, and its place is only rough.", "These are the figures of the magnetic order that is given, and can change much with that order. The plasma energy and colour can be far off if the moments are false. r²SCAN misplaces the f levels of Eu, so the transitions from or to them are unreliable.", "The lowest plasmon is taken as the first energy at which ε₁ rises through zero with an ε₂ under 2, or under 5 if that zero is sharp. The strongest peak of energy loss can lie far higher.", "The remaining notes are on the crystal's structure and ground state.", "r²SCAN can make the volume of a compound of divalent Eu 5% too small. It also binds trivalent Eu too weakly, by about 0.6 eV for each Eu atom beyond its usual error, in our test against measurement.", "r²SCAN can choose the wrong magnetic order in a metal."], "caution": "The crystal's structure or ground state is in some doubt; see the notes after the results.", "values": {"unscreened_plasma_energy_of_free_electrons_eV": 1.17, "lowest_plasmon_eV": 1.74, "interband_onset_eV": null, "width_of_clear_window_above_plasmon_eV": 0.0, "reflectance_percent": {"450 nm": 19, "550 nm": 11, "633 nm": 3, "650 nm": 2}, "permittivity_at_633_nm": {"ε1": 2.0, "ε2": 0.15}, "dip_in_reflectance": {"wavelength_nm": 670, "reflectance_percent": 1}, "interband_ε2": {"0.5 eV": 36, "0.75 eV": 20, "1 eV": 11, "1.25 eV": 3.4, "1.5 eV": 2.7, "2 eV": 0.08, "3 eV": 0.99, "5 eV": 3.2}, "colour_CIELAB": {"L*": 38, "a*": -7, "b*": -21, "C*": 22}, "sunlight_absorbed_by_an_opaque_piece_percent": 67, "daylight_through_a_10_nm_film_percent": 97, "absorption_of_a_small_sphere_in_water_um2_per_um3": {"400 to 700 nm": 1.3, "700 to 1350 nm": 25}, "mean_interband_ε2_from_800_to_2500_nm": 13}, "structure": {"origin_choice": 2, "cell": {"a": 10.294}, "sites": [["Eu", "16c", 0, 0, 0], ["Ir", "16d", 0.5, 0.5, 0.5], ["O", "8a", 0.125, 0.125, 0.125], ["O", "48f", 0.4203, 0.125, 0.125]], "relaxed_in": "r²SCAN", "starting_structure": "a calculated one from the Materials Project"}, "ground_state": {"method": "r²SCAN", "program": "dft", "energy_above_hull_meV_per_atom": 0, "magnetic_order": "ferromagnetic"}, "notes_on_the_results": {"notes": ["The mean ε₁ first rises through zero at 0.22 eV, but with an ε₂ of 96 that is too damped to count as a plasmon. The lowest zero that is sharp, or has little loss, is the plasmon at 1.74 eV.", "Up to 8 eV, the mean ε₂ of the transitions between bands has local peaks of 6.7 at 3.9 eV and 6.2 at 7.6 eV. It is already over 1 at 0.3 eV, the lowest energy that is looked at, so no onset is given. But it falls under 1 higher up. Counting only energies below 5 eV, it stays there longest from 1.75 eV, and that stretch ends at 3.00 eV. It is over 1 at the plasmon, so no clear window, in which it would stay under 1, opens there.", "Between 0.5 and 5 eV, a small sphere of it in water absorbs with its most prominent peak at 1.32 eV, where its cross-section for each volume is 50 μm² per μm³ and ε is −3.2 + 2.8i. The sphere's plasmon needs ε₁ near −3.5 and a small ε₂.", "The remaining notes are on the crystal's structure and ground state.", "Its Eu has a moment of about 6 μB, which marks it as trivalent, or nearly so. The real trivalent ion has no moment in its ground state, since its orbital moment, which is left out here, cancels its spin. r²SCAN also puts its one empty majority-spin 4f level at or just above the Fermi level, which closes any real gap or makes it far too narrow.", "r²SCAN puts europium's filled 4f states too high, which often closes a gap, and then makes its magnetic order unreliable. In that functional the crystal's electrons nearly fill whole bands, so the real one may well be a semiconductor."]}, "run_times": {"this_property": ["r²SCAN single point with independent-particle optics (22 atoms, 432 k-points, 278 bands, k·p interpolation between the k-points, spin-polarised): 88 s on 16 vCPUs (AMD EPYC)."]}}